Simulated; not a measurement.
{"formula": "InGaSe2", "space_group": "I4/mcm", "property": "plasma frequency and Fermi velocity", "method": {"name": "r²SCAN+rVV10", "program": "The DFT code and BoltzTraP2 26.3.1", "known_error": "In our tests on 28 metals, its plasma frequencies missed the measured ones by 13% in the median and were mostly too high, most of all in the magnets Fe and FeSn, at 1.7 and 2.6 times the measured."}, "notes": ["BoltzTraP2 interpolated the bands from 726 irreducible k-points. The sums over the Fermi surface are at 300 K, without spin–orbit coupling. The plasma frequency is Drude's, unscreened. All electrons are taken to have one mean free path λ, which isn't calculated. Correlations that make electrons heavier are left out.", "The remaining notes are on the crystal's structure and ground state.", "A real form can lie above another if it is made at high pressure or temperature. DFT can also misrank two forms, as r²SCAN puts rutile above anatase, and hcp Co above bcc."], "caution": "Some of these results are doubtful; see the notes after them.", "structure": {"cell": {"a": 8.016, "c": 6.297}, "sites": [["In", "4a", 0, 0, 0.25], ["Ga", "4b", 0, 0.5, 0.25], ["Se", "8h", 0.1632, 0.6632, 0]], "relaxed_in": "r²SCAN+rVV10", "starting_structure": "a calculated one from the Materials Project"}, "values": {"plasma_frequency_eV": 0.44, "rms_fermi_velocity_1e5_m_per_s": 2.47, "resistivity_times_mean_free_path_1e-16_ohm_m2": 677, "lowest_plasma_frequency_eV": 0.41, "highest_plasma_frequency_eV": 0.46, "resistivity_times_mean_free_path_along_best_axis_1e-16_ohm_m2": 600, "resistivity_times_mean_free_path_along_worst_axis_1e-16_ohm_m2": 912}, "ground_state": {"method": "r²SCAN+rVV10", "program": "dft", "energy_above_hull_meV_per_atom": 86, "magnetic_order": "none"}, "notes_on_the_results": {"notes": ["The plasma frequency is 0.46 eV in the ab plane and 0.41 along c, with a root mean square of 0.44.", "The resistivity times λ is 600 × 10⁻¹⁶ Ω m² in the ab plane and 912 along c, with a harmonic mean of 677.", "In this method it has few carriers, whose number rests on a slight overlap of the bands, so these figures are only rough.", "The remaining notes are on the crystal's structure and ground state.", "Another structure of this formula, one from the Materials Project in space group I4/mcm too but with its atoms arranged differently, lies 47 meV per atom below the crystal.", "The ground state's bands, in r²SCAN+rVV10, touch or overlap only slightly, and that functional can close a real gap."]}, "run_times": {"this_property": ["r²SCAN+rVV10 single point with band energies (8 atoms, 256 k-points, bands at 46 k-points): 20 s on 4 vCPUs (AMD EPYC).", "r²SCAN+rVV10 single point with band energies, 6 runs (8 atoms, 256 k-points): from 10 s (bands at 126 k-points) to 22 s (bands at 726 k-points) on 16 vCPUs (AMD EPYC), summing to 87 s.", "BoltzTraP2, band interpolation and Boltzmann transport, 4 runs (8 atoms, 2 bands): from 2 s (46 irreducible k-points) to 7 s (726 irreducible k-points) on 4 vCPUs (AMD EPYC), summing to 15 s.", "Together these used 26 vCPU-minutes."]}}